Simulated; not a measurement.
{"formula": "CsU2(PO4)3", "space_group": "P2_1/c", "property": "Bader charges", "method": {"name": "r²SCAN+U (U = 1 eV on uranium), with Bader's analysis of the density", "program": "our DFT code", "known_error": "In our tests on over 100 crystals, our DFT code's and VASP's mean charges of an element differed by 0.01 e in the median, and by about 0.3 e at most, in perchlorates, where our DFT code's match a calculation with all the electrons."}, "notes": ["A Bader charge is not an oxidation state: in a salt it's usually smaller, and in an alloy it also counts how the atoms share the space.", "Our own script averages the atoms' charges, and gives any maximum of the density on a bond between two like atoms of a non-metal or metalloid to those atoms.", "The values leave out spin–orbit coupling.", "The remaining notes are on the crystal's structure and ground state.", "The ground state's moments on uranium are the spins alone, without the orbital moments that spin–orbit coupling brings. The real moments on uranium, and their order, may be quite different, or they may vanish.", "In our tests on UO₂, CeO₂ and CeF₃, the gap in r²SCAN+U was about 1 to 3 eV too narrow (against the measured gaps in Chen and Kaltsoyannis, J. Phys. Chem. C 126, 11426, 2022; Lukens et al., Chemical Science, 2023; and Itoh et al., Journal of Luminescence, 2009).", "With spin–orbit coupling a gap in r²SCAN+U is usually too narrow, so it needn't be nearer the real one than the gap without.", "r²SCAN+U can choose the wrong magnetic order, or give one to a crystal that really has none."], "caution": "The crystal's structure or ground state is in some doubt; see the notes after the results.", "structure": {"cell": {"a": 9.243, "b": 8.662, "c": 17.736, "beta": 120.59}, "sites": [["Cs", "4e", 0.1683, 0.0084, 0.4127], ["U", "4e", 0.1582, 0.0007, 0.9087], ["U", "4e", 0.4605, 0.5271, 0.2085], ["P", "4e", 0.1912, 0.2329, 0.7397], ["P", "4e", 0.2036, 0.7013, 0.6043], ["P", "4e", 0.5028, 0.7086, 0.4081], ["O", "4e", 0.0333, 0.1817, 0.1711], ["O", "4e", 0.0448, 0.6713, 0.6091], ["O", "4e", 0.147, 0.1347, 0.7972], ["O", "4e", 0.1963, 0.5987, 0.5319], ["O", "4e", 0.2181, 0.6281, 0.0853], ["O", "4e", 0.253, 0.1258, 0.6931], ["O", "4e", 0.3275, 0.148, 0.2955], ["O", "4e", 0.3362, 0.6765, 0.4046], ["O", "4e", 0.3514, 0.17, 0.9994], ["O", "4e", 0.3641, 0.6716, 0.6944], ["O", "4e", 0.4838, 0.1186, 0.6083], ["O", "4e", 0.4866, 0.1111, 0.1612]], "relaxed_in": "r²SCAN+U (U = 1 eV on uranium)", "starting_structure": "a measured one from the Crystallography Open Database"}, "values": {"mean_charges_e": {"Cs": 0.92, "U": 2.8, "P": 3.89, "O": -1.52}, "mean_basin_volumes_Å3": {"Cs": 37.2, "U": 17.5, "P": 2.8, "O": 17.4}}, "ground_state": {"method": "r²SCAN+U", "program": "our DFT code", "energy_above_hull_meV_per_atom": 0, "magnetic_order": "ferromagnetic", "kind_of_order_is_decided_in_this_method": false}, "notes_on_the_results": {"notes": ["The basins leave out 5% of the cell, where the density is under 0.001 electrons per bohr³.", "The remaining notes are on the crystal's structure and ground state.", "The magnetic order is undecided, since the lowest states are too close to rank with confidence.", "The ground state's band edges weren't searched for again with spin–orbit coupling, so its gap with that may be too wide."]}, "run_times": {"this_property": ["Our DFT code, r²SCAN+U single point with Bader charges (72 atoms, 36 k-points, spin-polarised): 8.1 min on 16 vCPUs (Intel Xeon)."]}}